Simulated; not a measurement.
{"formula": "Sr3CaCu2O6", "space_group": "Cm", "property": "infrared spectrum", "method": {"name": "r²SCAN, from the harmonic vibrations at Γ and the Born charges, with those charges from Berry phases, and with the electronic permittivity in HSE06", "program": "dft", "known_error": "In our tests of r²SCAN on 200 measured infrared and Raman lines of 41 crystals, half of the frequencies were within 1.6% and nine in ten within 7%, soft ones worst, but no intensity was compared with a measurement; none of those tests was on a magnet."}, "notes": ["In our tests HSE06's electronic permittivity was 5% below the measured one in MnO, and 7 to 25% below PBEsol+U's in four oxides.", "By symmetry, the optical modes are 22A′ + 11A″, seen in both Raman and infrared spectra.", "Only a few kinds of bond are examined in naming a mode's motion, so it may also stretch others.", "The magnetic order has less symmetry than the atoms, and the modes are averaged over its domains, so any splitting that it causes is left out.", "The lines are at their harmonic, transverse frequencies. Stability away from Γ wasn't calculated. Intensities are areas, averaged over directions and for a mole of the formula as it's written. A relative one has the largest as 100. Brackets give the direction of the field that is absorbed. Only the main shares of the kinetic energy are given.", "The remaining notes are on the crystal's structure and ground state.", "r²SCAN can choose the wrong magnetic order, or give one to a crystal that really has none."], "caution": "Some of these results are doubtful; see the notes after them.", "values": {"infrared_active_lines": 33, "strongest_line_cm-1": 339, "its_intensity_km_per_mol": 1000, "total_intensity_km_per_mol": 6688, "highest_polar_longitudinal_frequency_cm-1": 639, "lines": [{"frequency_cm-1": 115, "symmetry": "A″ (∥ b)", "relative_intensity": 0, "raman_active": true, "kinetic_energy": "Sr 85%"}, {"frequency_cm-1": 116, "symmetry": "A′ (⊥ b)", "relative_intensity": 0, "raman_active": true, "kinetic_energy": "Cu 60%, Sr 30%"}, {"frequency_cm-1": 121, "symmetry": "A″ (∥ b)", "relative_intensity": 0, "raman_active": true, "kinetic_energy": "Sr 97%"}, {"frequency_cm-1": 125, "symmetry": "A′ (⊥ b)", "relative_intensity": 0, "raman_active": true, "kinetic_energy": "Sr 80%"}, {"frequency_cm-1": 143, "symmetry": "A″ (∥ b)", "relative_intensity": 0, "raman_active": true, "kinetic_energy": "Cu 63%, O 28%"}, {"frequency_cm-1": 149, "symmetry": "A′ (⊥ b)", "relative_intensity": 8, "raman_active": true, "kinetic_energy": "Cu 44%, Sr 37%"}, {"frequency_cm-1": 149, "symmetry": "A″ (∥ b)", "relative_intensity": 0, "raman_active": true, "kinetic_energy": "Ca 48%, Sr 40%"}, {"frequency_cm-1": 152, "symmetry": "A′ (⊥ b)", "relative_intensity": 14, "raman_active": true, "kinetic_energy": "Sr 62%, Cu 17%, O 15%"}, {"frequency_cm-1": 160, "symmetry": "A′ (⊥ b)", "relative_intensity": 23, "raman_active": true, "kinetic_energy": "Cu 30%, Sr 27%, O 27%"}, {"frequency_cm-1": 176, "symmetry": "A″ (∥ b)", "relative_intensity": 46, "raman_active": true, "kinetic_energy": "Cu 37%, Ca 27%, Sr 20%"}, {"frequency_cm-1": 177, "symmetry": "A′ (⊥ b)", "relative_intensity": 0, "raman_active": true, "kinetic_energy": "Sr 55%, Cu 29%"}, {"frequency_cm-1": 188, "symmetry": "A′ (⊥ b)", "relative_intensity": 0, "raman_active": true, "kinetic_energy": "O 53%, Cu 33%"}, {"frequency_cm-1": 215, "symmetry": "A′ (⊥ b)", "relative_intensity": 32, "raman_active": true, "kinetic_energy": "Sr 51%, Cu 36%"}, {"frequency_cm-1": 224, "symmetry": "A′ (⊥ b)", "relative_intensity": 5, "raman_active": true, "kinetic_energy": "Sr 70%, O 15%"}, {"frequency_cm-1": 231, "symmetry": "A′ (⊥ b)", "relative_intensity": 11, "raman_active": true, "kinetic_energy": "O 83%"}, {"frequency_cm-1": 244, "symmetry": "A′ (⊥ b)", "relative_intensity": 12, "raman_active": true, "kinetic_energy": "Ca 64%, Sr 25%"}, {"frequency_cm-1": 257, "symmetry": "A′ (⊥ b)", "relative_intensity": 2, "raman_active": true, "kinetic_energy": "Ca 58%, Sr 28%"}, {"frequency_cm-1": 299, "symmetry": "A′ (⊥ b)", "relative_intensity": 14, "raman_active": true, "kinetic_energy": "O 94%"}, {"frequency_cm-1": 306, "symmetry": "A′ (⊥ b)", "relative_intensity": 71, "raman_active": true, "kinetic_energy": "O 84%"}, {"frequency_cm-1": 311, "symmetry": "A″ (∥ b)", "relative_intensity": 19, "raman_active": true, "kinetic_energy": "O 91%"}, {"frequency_cm-1": 325, "symmetry": "A″ (∥ b)", "relative_intensity": 3, "raman_active": true, "kinetic_energy": "O 92%"}, {"frequency_cm-1": 339, "symmetry": "A″ (∥ b)", "relative_intensity": 100, "raman_active": true, "kinetic_energy": "O 83%"}, {"frequency_cm-1": 347, "symmetry": "A′ (⊥ b)", "relative_intensity": 2, "raman_active": true, "kinetic_energy": "O 90%"}, {"frequency_cm-1": 363, "symmetry": "A″ (∥ b)", "relative_intensity": 0, "raman_active": true, "kinetic_energy": "O 88%"}, {"frequency_cm-1": 379, "symmetry": "A′ (⊥ b)", "relative_intensity": 15, "raman_active": true, "kinetic_energy": "O 83%, Cu 17%"}, {"frequency_cm-1": 389, "symmetry": "A′ (⊥ b)", "relative_intensity": 11, "raman_active": true, "kinetic_energy": "O 93%"}, {"frequency_cm-1": 407, "symmetry": "A′ (⊥ b)", "relative_intensity": 84, "raman_active": true, "kinetic_energy": "O 82%, Cu 17%"}, {"frequency_cm-1": 430, "symmetry": "A′ (⊥ b)", "relative_intensity": 9, "raman_active": true, "kinetic_energy": "O 96%", "motion": "stretches Cu–O"}, {"frequency_cm-1": 470, "symmetry": "A′ (⊥ b)", "relative_intensity": 46, "raman_active": true, "kinetic_energy": "O 95%", "motion": "stretches Cu–O"}, {"frequency_cm-1": 497, "symmetry": "A′ (⊥ b)", "relative_intensity": 3, "raman_active": true, "kinetic_energy": "O 92%", "motion": "stretches Cu–O"}, {"frequency_cm-1": 515, "symmetry": "A′ (⊥ b)", "relative_intensity": 34, "raman_active": true, "kinetic_energy": "O 92%", "motion": "stretches Cu–O"}, {"frequency_cm-1": 557, "symmetry": "A″ (∥ b)", "relative_intensity": 19, "raman_active": true, "kinetic_energy": "O 88%", "motion": "stretches Cu–O"}, {"frequency_cm-1": 561, "symmetry": "A″ (∥ b)", "relative_intensity": 83, "raman_active": true, "kinetic_energy": "O 88%", "motion": "stretches Cu–O"}]}, "structure": {"cell": {"a": 12.984, "b": 3.881, "c": 6.897, "beta": 105.38}, "sites": [["Sr", "2a", 0, 0, 0], ["Sr", "2a", 0.002, 0, 0.4969], ["Sr", "2a", 0.2964, 0, 0.6463], ["Ca", "2a", 0.2959, 0, 0.1459], ["Cu", "2a", 0.649, 0, 0.3141], ["Cu", "2a", 0.6499, 0, 0.8316], ["O", "2a", 0.1521, 0, 0.3156], ["O", "2a", 0.1526, 0, 0.8334], ["O", "2a", 0.4906, 0, 0.2435], ["O", "2a", 0.4941, 0, 0.7446], ["O", "2a", 0.8041, 0, 0.3887], ["O", "2a", 0.804, 0, 0.9119]], "relaxed_in": "r²SCAN", "starting_structure": "a calculated one from the Materials Project"}, "ground_state": {"method": "r²SCAN", "program": "dft", "energy_above_hull_meV_per_atom": 11, "magnetic_order": "antiferromagnetic"}, "notes_on_the_results": {"notes": ["The second strongest line, at 407 cm⁻¹, is 84% as strong as the strongest, so a small error could make them change places.", "The Born charges, as means over directions and each element's atoms, are 2.48 for Sr, 2.42 for Ca, 1.47 for Cu and −2.13 for O. A line's dipole needn't follow from the mean Born charges, since their principal values run from 0.07 to 2.55 for Cu and from −3.21 to −1.38 for O.", "The remaining notes are on the crystal's structure and ground state.", "Without a U, the gap in r²SCAN of a compound with moments on an open d shell can be several times too narrow."]}, "run_times": {"this_property": ["r²SCAN finite-difference Γ-point phonons with their ground state (24 atoms, 80 k-points, spin-polarised): 39 min on 16 vCPUs (Intel Xeon).", "r²SCAN single point with Berry-phase polarisation, 73 runs (24 atoms, 180 k-points, spin-polarised): 44 s to 3.5 min each on 16 vCPUs, summing to 2.2 h.", "HSE06 single point (24 atoms, 36 k-points, spin-polarised): 2.9 min on 16 vCPUs (Intel Xeon).", "HSE06 DFPT permittivity and Born charges with their ground state (24 atoms, 36 k-points, further k-points of its own for the field's response, spin-polarised): 20 min on 32 vCPUs (Intel Xeon).", "Together these used 58 vCPU-hours."]}}